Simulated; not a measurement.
{"formula": "Ce3S4", "space_group": "I-43d", "property": "surface energy and work function", "of": {"face": "(1 1 0)", "terminations": ["Ce, with S at 0.62 Å beneath it as cut", "S, with Ce at 0.17 Å beneath it as cut"]}, "method": {"name": "r²SCAN on a slab", "program": "dft", "known_error": "In our r²SCAN tests on four faces of Fe and Ni, work functions were 0.25 to 1.0 eV too low, and Fe's mean surface energy matched measurement; other magnets' are untested."}, "notes": ["The slab was started in the crystal's magnetic order, and no other was tried at the face.", "Its f electrons can settle in other orbitals than the crystal's, which isn't checked directly. In our tests that moved a metal's surface energy by about 0.1 J/m², and made an oxide's far too high.", "The surface stress is rough: in our test on one face of a metal, it went from 0.8 to 1.9 N/m with the mesh and the thickness.", "The moments are sizes, for each element's outermost atoms, however deep those lie. Each is within a sphere whose radius is about 0.4 of its atom's shortest bond, so a change in that bond at the face changes the value by that alone.", "The cut breaks 22.5 Ce–S (2.92 to 3.12 Å) bonds per nm², for the two new faces together.", "The slab's two sides differ, so its energy and stress are their means, and any pair of numbers is in the order of the terminations.", "The slab is bare and stoichiometric. A learned potential (PET-OMat) chose its cut and starting positions, from which r²SCAN relaxed it, with its middle held. A reconstruction may have been missed, and no other thickness was tried.", "The remaining notes are on the crystal's structure and ground state.", "r²SCAN leaves the 4f electron of trivalent Ce at the Fermi level, which can make an insulator a metal. A partly filled 4f shell has several states in r²SCAN, and a calculation can end in one that is up to 0.1 eV per atom above the lowest.", "r²SCAN can give a metal moments that are too large, or that the real one lacks, and can choose the wrong order."], "caution": "Some of these results are doubtful; see the notes after them.", "values": {"mean_surface_energy_J_per_m2": 0.84, "work_function_eV": [2.49, 3.15], "mean_tensile_surface_stress_averaged_over_directions_N_per_m": 0.1, "outer_atoms_move_out_from_slab_middle_A": [{"Ce": -0.28}, {"S": -0.11}], "moment_within_spheres_of_topmost_atoms_μB": [{"Ce": 1.33}, {"Ce": 1.03}], "their_moment_within_spheres_in_the_crystal_μB": [{"Ce": 1.16}, {"Ce": 1.16}]}, "structure": {"cell": {"a": 8.681}, "sites": [["Ce", "12a", 0.375, 0, 0.25], ["S", "16c", 0.074, 0.074, 0.074]], "relaxed_in": "r²SCAN", "starting_structure": "a calculated one from the Materials Project", "slab": {"atoms": 28, "thickness_A": 12.3, "surface_cell": {"a": 7.51, "b": 7.51, "gamma": 109.5}}}, "ground_state": {"method": "r²SCAN", "program": "dft", "energy_above_hull_meV_per_atom": 1, "magnetic_order": "ferromagnetic", "kind_of_order_is_decided_in_this_method": false}, "notes_on_the_results": {"notes": ["Those differ slightly, which adds to the error of any difference between the runs, and can by itself fail a check.", "Another cut of this face, which the learned potential puts about as low or lower, wasn't calculated to the end or failed a check.", "The remaining notes are on the crystal's structure and ground state.", "The magnetic order is undecided, since an order that lay near or below parallel spins in rougher runs has no final run on this structure.", "A distortion to a lower symmetry shifts atoms by up to 0.02 Å, which is averaged out in the structure that is given."]}, "run_times": {"this_property": ["The learned potential PET-OMat, first guess at the structure, which DFT may not use (28 atoms): 12 s on 4 vCPUs (Intel Xeon).", "The learned potential PET-OMat, screening and relaxations of candidate slabs, 4 runs: from 52 s (at most 96 atoms, 1 face) to 99 s (at most 96 atoms, 7 faces) on 16 vCPUs, summing to 4.8 min.", "r²SCAN relaxation in a fixed cell, with its SCF unconverged, 8 runs (spin-polarised, cell with vacuum): from 22 min (28 atoms, 25 k-points) to 5.8 h (84 atoms, 9 k-points) on 16 vCPUs (AMD EPYC), summing to 31 h.", "r²SCAN relaxation in a fixed cell, unfinished (56 atoms, 15 k-points, spin-polarised, cell with vacuum): 5.0 h on 32 vCPUs (AMD EPYC).", "r²SCAN relaxation in a fixed cell, 3 runs (spin-polarised, cell with vacuum): from 6.7 min (28 atoms, 25 k-points, 7 steps) to 17 min (56 atoms, 15 k-points, 6 steps) on 16 vCPUs (AMD EPYC), summing to 38 min.", "r²SCAN single point, 3 runs (spin-polarised, cell with vacuum): from 6.8 min (28 atoms, 64 k-points) to 33 min (56 atoms, 40 k-points) on 16 vCPUs (AMD EPYC), summing to 58 min.", "r²SCAN single point, with its SCF unconverged, 3 runs (28 atoms, spin-polarised): from 41 min (384 k-points) to 84 min (400 k-points) on 16 vCPUs (AMD EPYC), summing to 3.4 h.", "r²SCAN single point, with its SCF unconverged, 2 runs (56 atoms, 192 k-points, spin-polarised): 2.3 to 4.3 h each on 32 vCPUs (AMD EPYC).", "r²SCAN single point, 3 runs (28 atoms, spin-polarised): from 68 min (384 k-points) to 4.7 h (400 k-points) on 32 vCPUs (Intel Xeon), summing to 7.4 h.", "r²SCAN single point, out of memory (56 atoms, 192 k-points, spin-polarised): 3 s on 32 vCPUs (AMD EPYC).", "r²SCAN relaxation in a fixed cell (28 atoms, 25 k-points, spin-polarised, cell with vacuum, 6 steps): 67 min on 32 vCPUs (AMD EPYC).", "r²SCAN relaxation in a fixed cell, out of memory, 3 runs (84 atoms, 9 k-points, spin-polarised, cell with vacuum): 3 to 4 s each on 32 vCPUs (AMD EPYC), summing to 10 s.", "Together these used 1227 vCPU-hours.", "These runs were for 8 cuts of its faces together."]}}